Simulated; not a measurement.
{"formula": "Y2Ga", "space_group": "Pnma", "property": "magnetic ground state among collinear orders", "method": {"name": "r²SCAN", "program": "dft", "known_error": "On metals with no moment on V to Ni or in an f shell in our tests, it told rightly whether a magnet has a net moment or is an antiferromagnet in 4 of 7, gave moments to 7 of 18 that have no magnetic order, and made weak magnets' moments several times too large. Its competing phases and elements may have used any of our builds. Put on one zero, their energies agreed within 0.13 meV per atom in nine of ten, but about one magnetic run in fifty ended in another state."}, "notes": ["The moments are spins alone, and a site's is that within a sphere whose radius is about 0.4 of its atom's shortest bond.", "A label such as Y1 counts that element's sites, in the structure's order.", "The polarisation is averaged over about 0.1 eV.", "r²SCAN can give a metal moments that are too large, or that the real one lacks, and can choose the wrong order."], "caution": "Some of these results are doubtful; see the notes after them.", "values": {"magnetic_order": "ferromagnetic", "kind_of_order_is_decided_in_this_method": true, "net_moment_μB_per_formula_unit": 1.03, "magnetisation_T": 0.15, "site_moments_μB": {"Y1": 0.27, "Y2": 0.18, "Ga": -0.07}, "spin_polarisation_at_fermi_level_percent": 89, "list_of_orders": [{"order": "parallel spins", "energy_meV_per_magnetic_atom": 0}, {"order": "spins opposed in all of the Y2–Y2 pairs at 5.09 Å (0.2 μB on only half of the Y)", "energy_meV_per_magnetic_atom": 29}, {"order": "spins opposed in half of the Y1–Y1 pairs at 3.79 Å and none at 4.20 Å (0.2 μB on only half of the Y)", "energy_meV_per_magnetic_atom": 41}]}, "structure": {"cell": {"a": 7.805, "b": 4.494, "c": 9.147}, "sites": [["Y", "4c", 0.0315, 0.25, 0.1645], ["Y", "4c", 0.1402, 0.25, 0.5712], ["Ga", "4c", 0.2527, 0.25, 0.8766]], "relaxed_in": "r²SCAN", "starting_structure": "a calculated one from the Open Quantum Materials Database"}, "ground_state": {"method": "r²SCAN", "program": "dft", "energy_above_hull_meV_per_atom": 31}, "notes_on_the_results": {"notes": ["By their coarse meshes of k-points, the list's energies can be several meV off.", "The crystal's relaxation moved far from the starting structure.", "This is the lowest state found from 17 collinear starts. The list's distances and energies, per Y, are from rougher runs with fewer k-points, on the structure relaxed from parallel spins. With the two compared states relaxed and with the full k-points, the best other state (spins opposed in all of the Y1–Y2 pairs at 3.56 Å, none of Y1–Y1 at 3.79 Å, all at 4.20 Å and all of Y2–Y2 at 5.09 Å) lies 23 meV per Y higher. The list leaves out further states, from +42 up.", "The best other state has relaxed into a structure that differs from the ground state's by a strain of up to 4.5% and shifts of up to 0.18 Å. A start with parallel spins that is relaxed from there reaches no clearly lower form."]}}